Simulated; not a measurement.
{"formula": "CsKNa2I4", "space_group": "P2/m", "property": "orbital make-up of the electronic states", "method": {"name": "r²SCAN+rVV10, with Löwdin's projections of the states", "program": "our DFT code", "known_error": "In our tests on 61 crystals, our DFT code and VASP agreed within 0.05 eV on a centre and 1 point on a share nine times in ten, but another choice of orbitals often changes a share by 10 to 60% of itself, and typically moves a centre by 0.1 eV, or by 0.3 for an early metal's d and 0.7 for a metal's p."}, "notes": ["Our DFT code projects the states on free atoms' orbitals, made orthogonal by Löwdin's method, and our own script averages over energy, so counts and shares are approximate.", "A shell's centre is the mean energy of the middle 80% of its filled states, over all its element's atoms, and its marks are the means around their 10% and 90% points. Its count includes its share of the bonds, so a formally empty shell has one too.", "Energies are from the valence-band top, and states are counted down to −17 eV. A shell may have gaps between its marks, so its centre is a mean and needn't be a level. Weight in a distant band can pull a mark far out, and the centre too.", "The shares of the highest filled and the lowest empty state are means over any states that are degenerate with them. Those within 0.3 eV can differ, since a flatter band nearby can outweigh that state.", "The empty d shell of Cs isn't projected on, so the other atoms' shares take in part of that weight.", "These states are calculated without spin–orbit coupling, which would split Cs 5p and I 5p.", "The remaining notes are on the crystal's structure and ground state.", "The gap of a halide in r²SCAN+rVV10 is typically 25 to 35% too narrow, by our tests.", "With spin–orbit coupling a gap in r²SCAN+rVV10 is usually too narrow, so it needn't be nearer the real one than the gap without."], "caution": "Some of these results are doubtful; see the notes after them.", "structure": {"cell": {"a": 8.357, "b": 4.781, "c": 8.602, "beta": 108.61}, "sites": [["Cs", "1a", 0, 0, 0], ["K", "1e", 0.5, 0.5, 0], ["Na", "1f", 0, 0.5, 0.5], ["Na", "1g", 0.5, 0, 0.5], ["I", "2m", 0.2508, 0, 0.7178], ["I", "2n", 0.2754, 0.5, 0.2916]], "relaxed_in": "r²SCAN+rVV10", "starting_structure": "a calculated one from the Alexandria database"}, "values": {"filled_shells": {"Cs 5p": {"electrons_per_atom": 6.0, "centre_eV": -6.98, "lower_mark_eV": -7.1, "upper_mark_eV": -6.9}, "K 3p": {"electrons_per_atom": 6.0, "centre_eV": -12.68, "lower_mark_eV": -12.7, "upper_mark_eV": -12.6}, "I 5p": {"electrons_per_atom": 5.7, "centre_eV": -0.73, "lower_mark_eV": -1.5, "upper_mark_eV": -0.2}}, "shares_within_0.3_eV_of_the_valence_band_top_percent": {"I 5p": 98, "the rest": 2}, "shares_within_0.3_eV_of_the_conduction_band_bottom_percent": {"I 5p": 3, "the rest": 97}, "shares_of_the_highest_filled_state_percent": {"I 5p": 98, "the rest": 2}, "shares_of_the_lowest_empty_state_percent": {"the rest": 100}}, "ground_state": {"method": "r²SCAN+rVV10", "program": "our DFT code", "energy_above_hull_meV_per_atom": 42, "magnetic_order": "none"}, "notes_on_the_results": {"notes": ["The highest energy at which Cs 5p holds most of the states is −6.87 eV, and the next band begins 5.05 eV above that. The highest energy at which K 3p holds most of the states is −12.62 eV, and the next band begins 1.50 eV above that.", "The rest of the states lies in shells that aren't named, such as most elements' outer s, or in no orbital, as between the atoms. At the conduction-band bottom it is so large that the named shells are a poor description. Most metals' empty p shells aren't projected on, so their neighbours' counts and shares take in part of that weight."]}, "run_times": {"this_property": ["Our DFT code, r²SCAN+rVV10 single point with density of states (8 atoms, 72 k-points, 588-point k-mesh for the density of states): 31 s on 16 vCPUs (Intel Xeon)."]}}